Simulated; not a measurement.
{"formula": "BaAgAuSiTe4", "space_group": "C2", "property": "refractive index and optical absorption", "method": {"name": "r²SCAN+rVV10 by independent particles, moved to HSE06's gap, without excitons, local fields, phonons or spin–orbit coupling", "program": "dft", "known_error": "In our tests on 54 crystals with direct gaps over 1.2 eV, it missed the refractive index measured below the gap by 3% on average, while Abbe numbers were about a quarter too high, and absorption near the edge was often only half the measured."}, "notes": ["If p, d or f levels of Au and Te form a band edge, spin–orbit coupling mixes them, which can brighten a weak or forbidden transition, though not one that parity forbids.", "The onsets share the error of HSE06's gap. In our tests on 80 compounds of Cu or Ag, HSE06 missed the measured gap by 0.35 eV on average, and was usually too narrow.", "Coordinates of k are in the reciprocal axes of the conventional cell.", "The remaining notes are on the crystal's structure and ground state.", "r²SCAN+rVV10 puts Cu's and Ag's filled d levels too high, so such a compound's gap is typically 0.6 to 1.1 eV too narrow, and can close."], "caution": "Some of these results are doubtful; see the notes after them.", "structure": {"cell": {"a": 10.66, "b": 8.776, "c": 7.334, "beta": 131.82}, "sites": [["Ag", "2a", 0, 0, 0], ["Ba", "2b", 0, 0.6621, 0.5], ["Au", "2a", 0, 0.3273, 0], ["Si", "2b", 0, 0.1592, 0.5], ["Te", "4c", 0.1858, 0.3233, 0.8836], ["Te", "4c", 0.1899, -0.0048, 0.494]], "relaxed_in": "r²SCAN+rVV10", "starting_structure": "a calculated one from the Open Quantum Materials Database"}, "values": {"refractive_index_at_long_wavelengths": 3.24, "electronic_permittivity": 10.5, "refractive_index_at_589_nm": 3.62, "refractive_index_at_589_nm_by_polarisation": {"along b": 3.35, "at 66° from c": 3.66, "at 24° from a": 3.83}, "birefringence_at_long_wavelengths": 0.285, "birefringence_at_589_nm": 0.475, "abbe_number": null, "onset_of_direct_absorption_at_1_per_μm_eV": 0.43, "onset_above_band_gap_eV": 0.0, "onset_of_direct_absorption_at_10_per_μm_eV": 2.21, "direct_absorption_at_589_nm_per_μm": 7.1, "efficiency_of_an_ideal_solar_cell_0.5_μm_thick_by_direct_absorption_percent": 9.0}, "ground_state": {"method": "r²SCAN+rVV10", "program": "dft", "energy_above_hull_meV_per_atom": 33, "magnetic_order": "none"}, "notes_on_the_results": {"notes": ["Every transition is moved up by 0.12 eV, which makes the least direct gap 0.43 eV, as in HSE06. That is also its band gap.", "The transition across r²SCAN+rVV10's least direct gap, at a point near k = (0.02, 1, −0.08), is weak: its Kane energy 2|p|²/m is 0.46 eV, as a mean over polarisations. The first transition at that point whose mean Kane energy is 1 eV or more lies 2.85 eV higher.", "Up to 7 eV, the mean ε₂, smoothed, has peaks of 3.0 at 0.5 eV, 12 at 3.5 eV and 11 at 4.6 eV.", "Light of 589 nm lies above the direct gap, so the index there is the real part of a complex one, which we haven't tested and which can change fast with the wavelength. The mean index rises by 0.3163 from 656 to 486 nm, for an Abbe number of 8.3, which doesn't count, since the crystal absorbs at or near those wavelengths.", "Sunlight (AM1.5G) offers 66.8 mA/cm² above the band gap of 0.43 eV, of which a film 500 nm thick on a mirror, with no reflection at its front, absorbs 54.9. With only the radiative loss of a perfect absorber with that gap, a film's efficiency would be 9.0%."]}, "run_times": {"this_property": ["HSE06 single point with band energies, 2 runs (8 atoms, 60 k-points): 49 s (bands at 5 k-points) and 53 s (bands at 4 k-points) on 16 vCPUs (AMD EPYC).", "HSE06 single point (8 atoms, 60 k-points): 2.3 min on 16 vCPUs (AMD EPYC).", "r²SCAN+rVV10 single point with independent-particle optics, 2 runs (8 atoms, 5×5×5 k-mesh): 62 s (1 k-point for the optics, 17 empty bands) and 24 min (50 empty bands) on 4 vCPUs (AMD EPYC).", "Together these used 2.7 vCPU-hours."]}}